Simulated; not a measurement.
{"formula": "Ca2BiTaO6", "space_group": "Cmc2_1", "property": "refractive index and optical absorption", "method": {"name": "r²SCAN with spin–orbit coupling, by independent particles, with the shift that would give HSE06's gap without the coupling, and without excitons, local fields or phonons", "program": "dft", "known_error": "In our tests it missed 15 measured gaps of compounds of Tl, Pb or Bi by 0.4 eV on average, mostly too low, and eight refractive indices were 4% too high."}, "notes": ["Each transition is smeared by 0.1 eV, which limits how well an onset is placed.", "The onsets share the error of HSE06's gap. In our tests on 35 oxides of early transition metals to which it gave over 4 eV, HSE06's gap was always wider than the measured one, mostly an edge of absorption, by 1.0 eV on average.", "The remaining notes are on the crystal's structure and ground state.", "With spin–orbit coupling a gap in r²SCAN is usually too narrow, so it needn't be nearer the real one than the gap without."], "values": {"refractive_index_at_long_wavelengths": 1.98, "electronic_permittivity": 3.91, "refractive_index_at_589_nm": 2.03, "refractive_index_at_589_nm_by_polarisation": {"along a": 2.03, "along b": 1.97, "along c": 2.08}, "birefringence_at_long_wavelengths": 0.105, "birefringence_at_589_nm": 0.119, "abbe_number": 28, "onset_of_direct_absorption_at_1_per_μm_eV": 4.52, "onset_above_band_gap_eV": 0.59, "onset_of_direct_absorption_at_10_per_μm_eV": 4.94, "direct_absorption_at_589_nm_per_μm": 0, "efficiency_of_an_ideal_solar_cell_0.5_μm_thick_by_direct_absorption_percent": 0.0}, "structure": {"cell": {"a": 9.001, "b": 12.147, "c": 5.649}, "sites": [["Ca", "8b", 0.197, 0.1042, 0], ["Bi", "4a", 0, 0.4129, 0.0173], ["Ta", "4a", 0, 0.1863, 0.4616], ["O", "4a", 0, 0.0502, 0.3127], ["O", "4a", 0, 0.1843, 0.7918], ["O", "8b", 0.1518, 0.4943, 0.7554], ["O", "8b", 0.1644, 0.2534, 0.3316]], "relaxed_in": "r²SCAN", "starting_structure": "a calculated one from the Open Quantum Materials Database"}, "ground_state": {"method": "r²SCAN", "program": "dft", "energy_above_hull_meV_per_atom": 69, "magnetic_order": "none"}, "notes_on_the_results": {"notes": ["Every transition is moved up by 0.69 eV, which without the coupling would make the least direct gap 4.37 eV, as in HSE06. The coupling narrows r²SCAN's least direct gap by 0.41 eV, to 3.27 eV, which the shift makes 3.96 eV. It narrows r²SCAN's band gap by 0.41 eV, and the same change turns the 4.34 eV in HSE06 into 3.93 eV.", "Direct absorption that is under 1 per μm, but can still matter in a thick piece, begins at the least direct gap of 3.96 eV.", "Some polarisation reaches 1 per μm at 4.48 eV, and at 4.83 eV all of them do, a spread of 0.35 eV. By axis, it is first reached at 4.77 eV along a, 4.83 eV along b and 4.48 eV along c.", "Up to 11 eV, the mean ε₂, smoothed, has peaks of 3.1 at 5.3 eV, 3.3 at 6.2 eV and 6.3 at 7.8 eV.", "Without the coupling, by the same functional and shift, absorption would reach 1 per μm at 4.86 eV, which is 0.52 eV above its band gap of 4.34 eV; the spread between polarisations would be 0.49 eV; the index at 589 nm would be 2.01; the Abbe number would be 31.2; a film's efficiency would be 0.0%.", "The remaining notes are on the crystal's structure and ground state.", "Without spin–orbit coupling, a wide gap in r²SCAN of an oxide of Bi is typically within about 10% of the measured edge of absorption."]}, "run_times": {"this_property": ["r²SCAN single point (20 atoms, 36 k-points): 22 s on 4 vCPUs (AMD EPYC).", "HSE06 single point (20 atoms, 16 k-points): 21 s on 16 vCPUs (AMD EPYC).", "r²SCAN+SOC single point with band energies (20 atoms, 36 k-points, with a search for the band edges over many further k-points): 33 s on 16 vCPUs (AMD EPYC).", "r²SCAN+SOC single point with independent-particle optics (20 atoms, 75 k-points, 2,025-point k-mesh for the optics, 190 empty bands): 40 min on 32 vCPUs (AMD EPYC).", "r²SCAN single point with independent-particle optics (20 atoms, 75 k-points, 2,025-point k-mesh for the optics, 95 empty bands): 6.2 min on 16 vCPUs (AMD EPYC).", "r²SCAN single point with independent-particle optics (20 atoms, 54 k-points, 95 empty bands): 13 min on 4 vCPUs (AMD EPYC).", "Together these used 24 vCPU-hours."]}}